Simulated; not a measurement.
{"material": "amorphous SiO₂/largely crystalline HfO₂ with an oxide layer of 50% V and 50% Y, at 3.6×10¹⁴ cations/cm²", "family": "thinner and thicker dipole layers between amorphous silica and largely crystalline hafnia", "design": {"dopant": "V", "codopant": "Y", "share": 50, "cations": 4}, "added_cations_1e14_per_cm2": {"V": 1.81, "Y": 1.81}, "method": "Learned potentials made this structure. NEP89 quenched the two films, and PET-MAD relaxed them, and then, with every mass set to 25 u, melted the middle of the stack at 5000 K, held it at 3200 K for 4.5 ps, cooled it to 1400 K in 9 ps and then to 100 K, and relaxed it. r²SCAN at 500 eV (PAW, Γ point, dipole correction) then relaxed it for up to 12 steps, towards 0.12 eV/Å. Atoms tagged 0 stayed where the potentials put them, and those tagged 2 moved as one body. The undoped stacks' and crystalline oxides' values were calculated beforehand in the DFT code, with the same PAW files. A threshold shift is the vacuum step of a blank, which is the same stack with a layer of HfO₂, less this stack's. The blank's layer has as many cations as this one. What HSE06 adds to the blank is taken from a blank with eight. No cell was tested for whether bonds still join the silica to the hafnia.", "check_against_measurements": "At this dose the method failed its check. With La, Al and Y, mean shifts from the blank were 0.165 V off, where predicting no shift gives 0.166, though the three came out in the measured order. From the stack with no layer, which wasn't the check's zero, they were 0.05 V off. The measured values were interpolated or scaled from other doses, and the other elements and quantities are unchecked at this one. No measured shift was compared for V. Measured with Y alone, in other stacks: −0.14 V for 0.1 nm of its oxide, and −0.22 V for 0.7 nm (Zheng et al., IEEE Transactions on Electron Devices, 2022).", "limits": "There is no silicon channel, gate metal or fixed charge, and the layer was put at the interface by hand. The potentials have no explicit long-range electrostatics. PET-MAD's energies favour large dipoles more than r²SCAN's do, so it probably exaggerates differences between layers. The slab's free faces can set its gap. The melt's height is fixed by an assumed volume for each oxide, which the added thickness mostly repeats.", "note": "This is one small glass. Its step scatters from glass to glass by 0.6 to 1.2 V, depending on the layer, so only the mean of many is a prediction. A state's shares are as the DFT code divides it among the atoms, and another division would give other shares.", "zero_of_the_shifts": "The blank only adds HfO₂ to HfO₂, which should shift nothing, yet its vacuum step lies 0.21 ± 0.05 V from that of the stack with no layer, for an unknown cause. So the zero of these shifts is unsure by about that much, and those from the blank were mostly more negative than the measured ones. This layer's mean shift is negative from the blank and positive from the stack with no layer, so the calculation doesn't show which way it moves a threshold.", "threshold_shift_of_all_cells_V": {"mean": -0.202, "standard_error": 0.075, "cells": 128, "mean_from_the_stack_with_no_layer": 0.011}, "r2SCAN": {"vacuum_step_hafnia_less_silica_eV": 0.848, "slab_gap_eV": 2.624, "highest_filled_state_shares": {"O": 0.94, "Si": 0.0, "Hf": 0.04, "V": 0.0, "Y": 0.02}, "lowest_empty_state_shares": {"O": 0.27, "Si": 0.0, "Hf": 0.02, "V": 0.69, "Y": 0.01}, "threshold_shift_V": -1.807, "largest_force_left_eV_per_angstrom": 0.086, "dopants": {"V": {"effective_coordination_number": 3.93, "oxygen_bond_angstrom": 1.747, "share_of_its_oxygens_on_Si": 0.0, "share_of_its_oxygens_on_Hf": 0.78}, "Y": {"effective_coordination_number": 4.8, "oxygen_bond_angstrom": 2.233, "share_of_its_oxygens_on_Si": 0.0, "share_of_its_oxygens_on_Hf": 0.8}}, "Si_O_Si_bridges": 48, "oxygens_on_one_Si": 0, "O_O_bonds": 0}, "structure_from_the_learned_potentials": {"cell_angstrom": [10.5, 10.5, 28.0], "elements": "O O O Si O O Si Si O O O O O O Si O O Si Si O O O Si O O Si Si Si Si O O O Si Si O O O O O O O O O Si O Si O O O O O O Si Si Si O Si O Si O Si O O Si O Si Si O O O O O O O Hf O O O Hf O O O Hf O O O O Hf Hf Hf O Hf Hf Hf O Hf Hf O Hf O Hf Hf O O O Hf Hf O O O O O Hf O O O Hf O O O Hf Hf O Hf O Hf Hf O O O O O O O O O Hf O O O O O O O O O O O O O V Y O O V Y", "tags": "001010111011001110000110000011110101011110001100110011000111111100001100212122211211121222112121112111212212211112122212222121111112221122221212111111111111", "positions_angstrom": [[1.993, 1.491, 8.805], [4.124, 2.274, 7.408], [2.108, 8.97, 12.41], [9.264, 4.665, 5.884], [8.806, 9.16, 10.146], [5.684, 2.677, 5.377], [4.706, 10.13, 9.427], [3.641, 3.892, 11.131], [8.031, 1.106, 10.068], [8.797, 4.752, 7.439], [7.319, 8.207, 12.09], [0.901, 5.731, 9.644], [2.145, 7.383, 7.868], [10.11, 0.345, 8.56], [6.239, 5.267, 10.468], [9.987, 8.386, 12.344], [3.553, 3.572, 9.573], [0.971, 0.713, 7.798], [4.201, 2.12, 5.802], [4.209, 0.537, 5.44], [8.827, 8.846, 5.894], [4.005, 2.64, 12.059], [8.663, 10.424, 9.14], [0.707, 1.694, 6.515], [6.186, 9.282, 5.873], [2.077, 8.446, 6.636], [9.853, 7.606, 6.203], [4.667, 9.713, 6.261], [4.845, 1.347, 11.654], [4.64, 8.041, 11.983], [7.458, 4.902, 11.483], [6.537, 4.525, 9.058], [0.854, 7.152, 8.833], [8.773, 3.991, 11.25], [7.365, 2.613, 7.508], [4.846, 4.96, 11.23], [4.688, 10.034, 7.85], [3.409, 9.444, 10.152], [1.345, 6.617, 12.144], [0.881, 8.229, 10.075], [4.183, 0.09, 12.421], [10.065, 7.369, 7.83], [2.804, 2.816, 5.229], [7.881, 3.848, 8.425], [4.78, 1.138, 10.03], [7.896, 1.315, 11.675], [1.689, 9.894, 7.24], [1.978, 3.761, 7.506], [10.089, 4.756, 11.727], [6.202, 6.834, 10.154], [3.549, 8.567, 5.96], [7.71, 10.076, 7.897], [3.57, 9.254, 11.768], [0.998, 5.325, 11.223], [2.926, 2.761, 8.375], [8.186, 3.61, 5.211], [1.425, 3.113, 6.121], [5.978, 9.382, 10.128], [8.653, 9.06, 11.763], [8.562, 0.044, 12.384], [6.031, 8.098, 11.121], [8.678, 2.658, 12.19], [6.369, 1.555, 12.078], [0.92, 8.111, 11.688], [9.304, 6.249, 5.467], [7.235, 2.443, 5.885], [7.643, 9.903, 6.286], [7.726, 0.898, 5.595], [8.862, 3.57, 9.693], [2.176, 4.322, 11.593], [0.268, 4.088, 5.55], [0.856, 7.983, 5.652], [8.325, 4.831, 22.737], [9.473, 8.326, 19.156], [1.781, 3.078, 22.361], [10.08, 4.843, 15.248], [8.323, 1.332, 22.732], [0.309, 10.079, 20.975], [9.696, 8.328, 21.262], [4.257, 8.132, 15.417], [9.533, 1.263, 19.046], [0.307, 3.08, 20.973], [5.386, 8.296, 17.007], [0.16, 7.701, 15.311], [1.446, 9.97, 17.005], [3.032, 10.086, 20.777], [1.798, 1.498, 18.439], [1.782, 10.079, 22.363], [1.782, 6.578, 22.356], [7.032, 6.579, 22.364], [4.362, 10.231, 17.198], [3.079, 3.133, 18.591], [4.448, 8.331, 21.259], [2.833, 10.118, 18.554], [3.076, 8.331, 22.729], [8.039, 9.977, 18.715], [8.084, 6.604, 18.696], [9.625, 0.921, 15.327], [7.028, 3.078, 22.361], [6.87, 10.124, 16.861], [5.586, 1.367, 17.486], [8.865, 6.654, 15.45], [0.633, 1.33, 22.789], [4.536, 3.16, 17.136], [3.076, 4.828, 22.727], [9.695, 1.329, 21.261], [0.165, 1.16, 17.195], [5.884, 8.333, 22.789], [5.558, 3.078, 20.971], [7.063, 6.904, 16.672], [4.24, 8.312, 18.892], [1.242, 2.557, 15.736], [6.036, 4.858, 16.723], [3.034, 6.581, 20.773], [4.261, 1.387, 19.114], [5.56, 6.581, 20.975], [4.443, 1.328, 21.261], [0.635, 4.832, 22.787], [6.937, 4.847, 18.46], [8.283, 10.08, 20.778], [7.031, 10.079, 22.361], [9.694, 4.83, 21.262], [8.326, 8.329, 22.735], [8.292, 3.113, 18.635], [0.635, 8.326, 22.788], [3.091, 6.65, 18.603], [0.371, 8.26, 17.472], [7.248, 0.937, 14.696], [2.297, 4.996, 15.002], [1.731, 8.383, 19.001], [8.208, 8.722, 14.826], [8.282, 6.579, 20.779], [0.31, 6.579, 20.967], [5.883, 4.829, 22.786], [6.976, 1.306, 18.892], [1.74, 4.363, 17.639], [4.447, 4.829, 21.257], [5.882, 1.329, 22.788], [3.029, 3.075, 20.774], [3.074, 1.331, 22.737], [3.919, 4.854, 19.242], [8.28, 3.083, 20.777], [1.934, 6.966, 17.005], [5.562, 10.08, 20.968], [9.312, 4.815, 19.224], [6.907, 8.316, 18.805], [4.639, 6.292, 17.248], [7.019, 2.857, 16.805], [9.51, 6.637, 17.288], [7.405, 4.944, 15.161], [1.154, 4.214, 15.959], [2.352, 7.232, 14.947], [9.59, 2.945, 17.124], [9.373, 9.891, 17.169], [8.188, 10.301, 15.478], [8.557, 3.0, 15.175]]}, "structure_after_r2SCAN": {"cell_angstrom": [10.5, 10.5, 28.0], "elements": "O O O Si O O Si Si O O O O O O Si O O Si Si O O O Si O O Si Si Si Si O O O Si Si O O O O O O O O O Si O Si O O O O O O Si Si Si O Si O Si O Si O O Si O Si Si O O O O O O O Hf O O O Hf O O O Hf O O O O Hf Hf Hf O Hf Hf Hf O Hf Hf O Hf O Hf Hf O O O Hf Hf O O O O O Hf O O O Hf O O O Hf Hf O Hf O Hf Hf O O O O O O O O O Hf O O O O O O O O O O O O O V Y O O V Y", "tags": "001010111011001110000110000011110101011110001100110011000111111100001100212122211211121222112121112111212212211112122212222121111112221122221212111111111111", "positions_angstrom": [[1.993, 1.491, 8.805], [4.124, 2.274, 7.408], [2.09, 9.014, 12.372], [9.264, 4.665, 5.884], [8.795, 9.14, 10.133], [5.684, 2.677, 5.377], [4.713, 10.133, 9.43], [3.635, 3.876, 11.138], [8.041, 1.105, 10.062], [8.797, 4.752, 7.439], [7.297, 8.206, 12.078], [0.909, 5.728, 9.624], [2.145, 7.383, 7.868], [10.11, 0.345, 8.56], [6.236, 5.246, 10.473], [9.971, 8.322, 12.303], [3.554, 3.563, 9.573], [0.971, 0.713, 7.798], [4.201, 2.12, 5.802], [4.209, 0.537, 5.44], [8.827, 8.846, 5.894], [3.994, 2.614, 12.048], [8.663, 10.416, 9.148], [0.707, 1.694, 6.515], [6.186, 9.282, 5.873], [2.077, 8.446, 6.636], [9.853, 7.606, 6.203], [4.667, 9.713, 6.261], [4.871, 1.343, 11.651], [4.607, 8.018, 11.937], [7.459, 4.869, 11.472], [6.538, 4.517, 9.053], [0.854, 7.152, 8.833], [8.791, 3.99, 11.24], [7.365, 2.613, 7.508], [4.845, 4.934, 11.226], [4.688, 10.034, 7.85], [3.403, 9.471, 10.14], [1.4, 6.63, 12.092], [0.879, 8.238, 10.056], [4.24, 0.067, 12.405], [10.065, 7.369, 7.83], [2.804, 2.816, 5.229], [7.881, 3.848, 8.425], [4.808, 1.139, 10.022], [7.922, 1.313, 11.676], [1.689, 9.894, 7.24], [1.978, 3.761, 7.506], [10.081, 4.805, 11.702], [6.207, 6.812, 10.155], [3.549, 8.567, 5.96], [7.71, 10.076, 7.897], [3.565, 9.259, 11.757], [1.01, 5.333, 11.211], [2.926, 2.761, 8.375], [8.186, 3.61, 5.211], [1.425, 3.113, 6.121], [5.974, 9.356, 10.105], [8.644, 9.036, 11.757], [8.594, 0.029, 12.349], [6.014, 8.082, 11.11], [8.732, 2.648, 12.162], [6.395, 1.595, 12.048], [0.925, 8.116, 11.674], [9.304, 6.249, 5.467], [7.235, 2.443, 5.885], [7.643, 9.903, 6.286], [7.726, 0.898, 5.595], [8.877, 3.572, 9.678], [2.16, 4.298, 11.57], [0.268, 4.088, 5.55], [0.856, 7.983, 5.652], [8.454, 4.914, 22.644], [9.605, 8.405, 19.061], [1.909, 3.161, 22.268], [10.184, 4.887, 15.126], [8.451, 1.415, 22.64], [0.438, 10.162, 20.883], [9.824, 8.411, 21.17], [4.371, 8.209, 15.321], [9.667, 1.331, 18.936], [0.436, 3.163, 20.881], [5.511, 8.365, 16.91], [0.293, 7.746, 15.212], [1.577, 10.023, 16.908], [3.161, 10.169, 20.685], [1.936, 1.562, 18.316], [1.91, 10.162, 22.27], [1.91, 6.661, 22.264], [7.161, 6.662, 22.272], [4.51, 10.308, 17.11], [3.214, 3.202, 18.502], [4.576, 8.414, 21.167], [2.972, 10.199, 18.457], [3.204, 8.414, 22.636], [8.176, 10.06, 18.628], [8.202, 6.683, 18.61], [9.726, 0.99, 15.236], [7.157, 3.161, 22.269], [7.013, 10.209, 16.762], [5.724, 1.453, 17.399], [8.994, 6.71, 15.365], [0.761, 1.413, 22.696], [4.672, 3.244, 17.047], [3.204, 4.911, 22.635], [9.824, 1.412, 21.169], [0.295, 1.22, 17.096], [6.013, 8.416, 22.697], [5.686, 3.161, 20.879], [7.177, 6.97, 16.576], [4.377, 8.393, 18.791], [1.345, 2.574, 15.57], [6.155, 4.934, 16.638], [3.163, 6.664, 20.681], [4.388, 1.471, 19.013], [5.688, 6.664, 20.882], [4.571, 1.411, 21.169], [0.763, 4.915, 22.694], [7.064, 4.931, 18.37], [8.412, 10.162, 20.686], [7.159, 10.162, 22.269], [9.822, 4.912, 21.169], [8.454, 8.412, 22.642], [8.439, 3.206, 18.54], [0.763, 8.409, 22.695], [3.23, 6.735, 18.534], [0.496, 8.331, 17.404], [7.357, 1.004, 14.59], [2.401, 5.013, 14.887], [1.868, 8.468, 18.911], [8.332, 8.787, 14.724], [8.411, 6.662, 20.686], [0.438, 6.662, 20.875], [6.012, 4.912, 22.694], [7.105, 1.385, 18.802], [1.834, 4.337, 17.505], [4.575, 4.912, 21.165], [6.01, 1.412, 22.695], [3.157, 3.158, 20.682], [3.203, 1.414, 22.645], [4.027, 4.932, 19.139], [8.408, 3.166, 20.685], [2.009, 6.958, 16.968], [5.69, 10.163, 20.876], [9.444, 4.895, 19.12], [7.039, 8.403, 18.7], [4.755, 6.371, 17.149], [7.158, 2.944, 16.725], [9.625, 6.71, 17.196], [7.522, 5.014, 15.065], [1.25, 4.22, 15.844], [2.48, 7.236, 14.943], [9.742, 3.026, 17.022], [9.497, 9.95, 17.06], [8.303, 10.366, 15.387], [8.666, 3.067, 15.101]]}, "run_times": ["melt and quench of 2 cells with the learned potential PET-MAD, 64 runs (156 atoms): 1,928 to 7,287 s each on 4 vCPUs (AMD EPYC, Intel Xeon).", "r²SCAN relaxation, 128 runs (156 atoms): 80 to 894 s each on 16 vCPUs (AMD EPYC, Intel Xeon).", "HSE06 single point, 4 runs (156 atoms): 507 to 569 s each on 16 vCPUs (AMD EPYC)."]}